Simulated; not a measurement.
{"formula": "RhPd2Cu", "space_group": "R3m", "property": "Bader charges", "method": {"name": "r²SCAN, with Bader's analysis of the density", "program": "our DFT code", "known_error": "In our tests on over 100 crystals, our DFT code's and VASP's mean charges of an element differed by 0.01 e in the median, and by about 0.3 e at most, in perchlorates, where our DFT code's match a calculation with all the electrons."}, "notes": ["A Bader charge is not an oxidation state: in a salt it's usually smaller, and in an alloy it also counts how the atoms share the space.", "Our own script averages the atoms' charges, and gives any maximum of the density on a bond between two like atoms of a non-metal or metalloid to those atoms.", "Electrons between the atoms, as in an electride, count as an atom's unless the density has a maximum there.", "The remaining notes are on the crystal's structure and ground state.", "r²SCAN can give a metal moments that are too large, or that the real one lacks, and can choose the wrong order."], "caution": "The crystal's structure or ground state is in some doubt; see the notes after the results.", "values": {"mean_charges_e": {"Rh": 0.05, "Pd": -0.13, "Cu": 0.21}, "mean_basin_volumes_Å3": {"Rh": 14.6, "Pd": 14.8, "Cu": 11.6}}, "structure": {"cell": {"a": 2.719, "c": 26.161}, "sites": [["Rh", "3a", 0, 0, 0], ["Pd", "3a", 0, 0, 0.2467], ["Pd", "3a", 0, 0, 0.4197], ["Cu", "3a", 0, 0, 0.833]], "relaxed_in": "r²SCAN", "starting_structure": "a calculated one from the Alexandria database"}, "ground_state": {"method": "r²SCAN", "program": "our DFT code", "energy_above_hull_meV_per_atom": 92, "magnetic_order": "ferromagnetic", "kind_of_order_is_decided_in_this_method": false}, "notes_on_the_results": {"notes": ["The remaining notes are on the crystal's structure and ground state.", "The magnetic order is undecided, since the lowest states are too close to rank with confidence.", "The ground state leaves out spin–orbit coupling, which is strong on Rh, and can change or remove the moments, and with them the order and any gap."]}, "run_times": {"this_property": ["Our DFT code, r²SCAN single point with Bader charges (4 atoms, 5,400 k-points, spin-polarised): 45 s on 16 vCPUs (AMD EPYC)."]}}